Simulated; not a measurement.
{"formula": "Ba3Sb4O", "space_group": "P2_1/c", "property": "effective masses", "method": {"name": "r²SCAN+rVV10 without spin–orbit coupling or phonons, as the bare bands' conductivity masses, averaged over each edge's carriers at 300 K", "program": "The DFT code and BoltzTraP2 26.3.1", "known_error": "In our tests against HSE06 with spin–orbit coupling, r²SCAN's mean masses were 8% off for the electrons of 12 semiconductors and 13% off for the holes of nine, which were mostly too light."}, "notes": ["A carrier's mass is the harmonic mean over directions.", "The distance to the next band is the least at one k-point, among the states within 0.1 eV of the edge.", "Spin–orbit coupling on its heavy atoms can change the masses markedly.", "Coordinates of k are in the reciprocal axes of the conventional cell.", "The remaining notes are on the crystal's structure and ground state.", "Without spin–orbit coupling, a narrow gap in r²SCAN+rVV10 of a compound of Sb, Te, Hg or Tl can be too wide as well as too narrow."], "structure": {"cell": {"a": 7.003, "b": 12.828, "c": 13.003, "beta": 112.5}, "sites": [["Ba", "4e", 0.1125, 0.0536, 0.2228], ["Ba", "4e", 0.2957, 0.5586, 0.0463], ["Ba", "4e", 0.3131, 0.2325, 0.981], ["Sb", "4e", 0.1523, 0.1564, 0.6864], ["Sb", "4e", 0.2036, 0.7298, 0.7642], ["Sb", "4e", 0.2208, 0.6544, 0.5627], ["Sb", "4e", 0.4325, 0.0165, 0.8422], ["O", "4e", 0.3331, 0.0872, 0.4216]], "relaxed_in": "r²SCAN+rVV10", "starting_structure": "a calculated one from the Materials Project"}, "values": {"electron_mass_mₑ": 0.68, "electron_masses_by_direction_mₑ": {"along b": 0.5, "at 20° from the normal to the bc plane": 0.64, "at 20° from c": 1.2}, "electron_density_of_states_mass_mₑ": 1.2, "effective_density_of_conduction_states_at_300_K_per_cm3": 3.1e+19, "conduction_bottom_at": "near k = (0.13, 0, 0.12)", "distance_to_the_next_conduction_band_eV": 0.0, "hole_mass_mₑ": 0.85, "hole_masses_by_direction_mₑ": {"at 4° from the normal to the bc plane": 0.62, "along b": 0.72, "at 4° from c": 1.9}, "hole_density_of_states_mass_mₑ": 1.5, "effective_density_of_valence_states_at_300_K_per_cm3": 4.4e+19, "valence_top_at": "near k = (0, 0, 0.42)", "distance_to_the_next_valence_band_eV": 0.0}, "ground_state": {"method": "r²SCAN+rVV10", "program": "dft", "energy_above_hull_meV_per_atom": 0, "magnetic_order": "none"}, "run_times": {"this_property": ["r²SCAN+rVV10 single point with band energies, 7 runs (32 atoms, 24 k-points): from 22 s (bands at 2 k-points) to 4.1 min (bands at 249 k-points) on 16 vCPUs (AMD EPYC), summing to 16 min.", "BoltzTraP2, band interpolation and Boltzmann transport (32 atoms, 8 bands, 667 irreducible k-points): 11 s on 4 vCPUs (AMD EPYC).", "Together these used 4.2 vCPU-hours."]}}